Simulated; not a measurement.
{"formula": "Cr2AlC", "space_group": "P6_3/mmc", "property": "dilute substitutional solute", "of": {"solute": "Pt"}, "method": {"name": "r²SCAN supercell, relaxed in a fixed cell and corrected for its strain", "program": "dft", "known_error": "In pure non-magnetic metals, plain r²SCAN missed 22 measured heats of solution by 0.13 eV on average and up to 0.5, 32 changes of volume by 0.6 Å³ and up to 3.8, with transition metals' the worst, and 18 bindings with a vacancy by 0.07 eV and up to 0.2, and all three heats at saturation were 0.3 to 0.7 eV too high; no compound was checked; no magnet was checked in this functional."}, "notes": ["One atom of Pt took the place of one of Al or Cr or C in an antiferromagnetic supercell of 96 atoms that repeats every 9.9 Å, and the atoms were relaxed in the fixed cell. Each of three unlike sites was calculated.", "No site between the atoms was calculated. Each relaxation kept its starting symmetry, so a lower form with less would have been missed. Zero-point motion and the entropy of vibrations are left out.", "The remaining notes are on the crystal's structure and ground state.", "r²SCAN can give a metal moments that are too large, or that the real one lacks, and can choose the wrong order."], "caution": "The crystal's structure or ground state is in some doubt; see the notes after the results.", "values": {"replaces": "Al", "heat_of_solution_from_its_element_eV": -0.77, "chemical_potential_of_the_replaced_atom_for_that_heat_from_its_element_eV": -0.51, "heat_of_solution_at_saturation_eV": 1.36, "change_of_volume_Å3_per_solute_atom": 2.1}, "structure": {"cell": {"a": 2.852, "c": 12.795}, "sites": [["Cr", "4f", "1/3", "2/3", 0.5857], ["Al", "2c", "1/3", "2/3", 0.25], ["C", "2a", 0, 0, 0]], "relaxed_in": "r²SCAN", "starting_structure": "a calculated one from the Materials Project"}, "ground_state": {"method": "r²SCAN", "program": "dft", "energy_above_hull_meV_per_atom": 0, "magnetic_order": "antiferromagnetic"}, "notes_on_the_results": {"notes": ["Its heat of solution on Al is −0.77 eV, counted from fcc Pt (space group Fm-3m), so dissolving it gives off heat. That is for the growth of the host that favours the solute most, with a chemical potential, counted from the element at 0 K, of −0.51 eV for Al, in equilibrium with elemental Cr and solid Cr₃C₂ from the Materials Project. It would be 0.80 eV on Cr and 5.96 eV on C, in the growth that favours each. So those differences aren't site preferences. In a growth in which the host is poorest in Al, the Pt prefers the site of Al to that of Cr by 1.64 eV. In a growth in which the host is poorest in Cr, the Pt prefers the site of Al to that of Cr by 1.46 eV. In a growth in which the host is poorest in C, the Pt prefers the site of Al to that of Cr by 1.59 eV. At saturation the heat on Al is 1.36 eV, with chemical potentials, counted from the elements at 0 K, of −2.13 eV for Pt and −0.51 eV for Al, in equilibrium with elemental Cr, solid Cr₃C₂ from the Materials Project and solid CrPt₂Al₄ (structure by analogy). That heat depends on how stable solid CrPt₂Al₄ really is, for which only a predicted structure was used. The higher that is, the less dissolves.", "Relaxing moves the nearest atoms: 6 Cr by 0.05 Å outwards on average; 6 Al by 0.10 Å inwards on average. By the cell's stress and the host's bulk modulus, each atom of Pt would swell the crystal by 2.1 Å³, or 18% of a mean atom's volume. The Pt itself has next to no moment. The cell has a net moment of 1.27 μB.", "The remaining notes are on the crystal's structure and ground state.", "In its magnetic order, a distortion strains the crystal by up to 0.2% and shifts atoms by up to 0.04 Å, which is averaged out in the structure that is given."]}, "run_times": {"this_property": ["Choice of a supercell: 2 s on 16 vCPUs (Intel Xeon).", "r²SCAN single point, 11 runs (spin-polarised): from 21 s (16 atoms, 864 k-points) to 13 min (96 atoms, 144 k-points) on 16 vCPUs (AMD EPYC), summing to 32 min.", "r²SCAN single point (96 atoms, 144 k-points, spin-polarised): 6.4 min on 32 vCPUs (AMD EPYC).", "r²SCAN relaxation in a fixed cell, 6 runs (96 atoms, 16 k-points, spin-polarised): from 2.6 min (6 steps) to 3.6 min (7 steps) on 16 vCPUs (AMD EPYC), summing to 20 min.", "Together these used 17 vCPU-hours.", "Its runs, timed or not, include those on the perfect crystal, but not any shared ones behind its elements' energies and its competing phases."]}}